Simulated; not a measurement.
{"material": "amorphous W₅₆N₃₉Mo₅", "nominal_atomic_percent": {"Mo": 5.0, "N": 39.0, "W": 56.0}, "how_its_cells_were_made": "The learned potential PET-MAD-S 1.6 cooled 6 melts of about 100 atoms (starting temperature 3900 to 4400 K) at 87 to 96 K/ps, with its pressure corrected to DFT's, to 45% of their starting temperature, and then to 300 K in a few ps. VASP, in r²SCAN at one k-point, without spin, then relaxed each glass's atoms and volume at 0 K. Springs keep nitrogen atoms from pairing while a cell is hot, so a real melt might lose that nitrogen as gas. So fast a quench leaves more disorder than a real glass has, and the composition may really crystallise or unmix.", "cell": "Number 3 of 6. One cell's values scatter about the glass's.", "atoms_in_the_cell": {"Mo": 5, "N": 38, "W": 55}, "structure": {"method": "A learned potential's quench, relaxed in r²SCAN by VASP.", "cubic_cell_side_angstrom": 10.828, "positions_angstrom": {"Mo": [[8.1, 3.24, 1.04], [9.23, 10.19, 0.74], [5.94, 1.89, 3.85], [10.47, 4.34, 9.59], [4.19, 10.78, 0.17]], "N": [[2.28, 6.06, 4.88], [1.42, 5.29, 8.64], [1.95, 7.41, 2.55], [7.9, 10.48, 6.25], [7.58, 7.44, 7.13], [9.43, 7.94, 4.47], [3.25, 9.24, 9.7], [10.12, 9.79, 7.04], [9.0, 2.51, 6.07], [6.17, 2.48, 1.85], [7.81, 1.41, 3.69], [1.08, 8.19, 8.12], [8.54, 1.38, 0.01], [2.49, 1.95, 4.01], [9.95, 6.19, 2.45], [10.3, 6.04, 6.41], [1.55, 3.45, 6.1], [7.51, 7.14, 0.96], [4.3, 3.48, 3.46], [8.59, 9.17, 9.58], [9.57, 9.87, 2.74], [1.54, 4.43, 2.77], [0.8, 2.74, 9.63], [4.69, 1.23, 5.35], [0.82, 8.38, 5.58], [5.73, 0.7, 8.57], [9.55, 6.54, 9.45], [10.19, 4.22, 4.5], [3.3, 1.2, 9.42], [7.14, 8.54, 3.37], [0.79, 1.15, 6.98], [10.67, 0.74, 4.43], [8.97, 4.06, 8.35], [0.09, 0.03, 10.39], [7.55, 5.37, 3.95], [5.23, 10.75, 2.07], [5.8, 9.4, 5.71], [4.89, 6.19, 3.8]], "W": [[4.91, 8.04, 10.14], [10.52, 9.45, 8.94], [9.34, 5.98, 4.56], [7.54, 7.28, 9.41], [3.97, 6.88, 1.98], [1.3, 6.73, 6.63], [10.19, 9.69, 5.07], [3.8, 1.6, 2.36], [6.81, 0.67, 1.0], [1.28, 0.85, 8.87], [3.92, 10.01, 5.49], [3.89, 10.51, 8.25], [8.75, 5.8, 7.44], [1.75, 0.07, 3.94], [2.75, 1.73, 6.16], [2.64, 2.49, 10.71], [1.51, 0.04, 1.09], [9.09, 5.98, 0.5], [1.08, 6.06, 1.41], [7.69, 8.62, 5.44], [8.24, 3.38, 4.21], [7.42, 1.63, 9.22], [1.54, 9.98, 6.75], [8.84, 7.98, 2.41], [10.17, 4.1, 2.45], [5.4, 8.03, 4.17], [6.71, 9.94, 9.59], [2.35, 8.36, 0.4], [5.97, 5.81, 0.56], [7.44, 3.34, 7.11], [10.81, 2.49, 5.34], [9.07, 0.83, 7.17], [3.19, 5.57, 10.17], [10.48, 1.96, 0.28], [0.67, 6.83, 9.74], [2.37, 8.04, 4.48], [6.79, 5.75, 5.79], [2.8, 4.33, 7.55], [2.67, 4.17, 4.6], [3.72, 9.54, 2.54], [6.13, 0.56, 6.65], [4.8, 2.64, 8.44], [3.12, 7.65, 8.28], [5.64, 8.09, 7.33], [5.3, 3.17, 0.19], [6.3, 8.86, 1.5], [1.28, 2.43, 2.36], [3.3, 4.33, 1.7], [9.5, 1.12, 2.86], [5.98, 4.55, 2.98], [0.59, 9.0, 2.47], [5.23, 5.41, 8.42], [7.34, 4.39, 9.62], [4.05, 6.16, 5.98], [5.11, 3.42, 5.8]]}}, "density": {"method": "The volume that VASP's r²SCAN gave after the learned potential's quench.", "known_error": "Against 31 measured amorphous metals it was 3% high on average, and its root-mean-square error in a change was 9%.", "g_per_cm3": 14.6}, "resistivity": {"method": "Calculated by the Kubo–Greenwood formula, in r²SCAN without spin, by our plane-wave PAW DFT code, at 500 eV on a shifted 3×3×3 mesh. The formula's delta function is broadened to a half-width of 0.1 eV at 1/e of its height. The conductivity is averaged over the axes. The structure is VASP's relaxed one, with no thermal motion, so the temperature enters only by the Fermi function. Spin–orbit coupling, localisation beyond the cell, and a real sample's impurities, voids and surfaces are left out.", "known_error": "It narrowly missed our bar on 93 measured amorphous metals with under 40% of Mn, Fe and Co. It was about 10% low on average, and the root-mean-square error of the logarithm was 26% (32% among films), against 53% for one constant. By a split made afterwards, the 71 that are based on transition metals give 21% against 28%, with 83% of clearly different pairs in the right order, where our bar is 85%. All ten that measure over 300 µΩ cm came out at 0.4 to 0.7 of that. Only one of the 93 held nitrogen, and none was a boride or phosphide of an early transition metal.", "cautions": ["Some of these results are doubtful; see the notes after them."], "at_300_k_microohm_cm": 266.0, "at_other_broadenings_microohm_cm": {"0.05 eV": 291.0, "0.2 eV": 253.0, "0.4 eV": 228.0}, "notes_on_the_results": {"cautions": ["In this cell, the program found no broadening at which the conductivity is level at 300 K.", "The ten checked alloys that were calculated at over 200 µΩ cm came out at 0.5 to 1.4 of their measured values, and mostly too low."]}}, "density_of_states": {"method": "Our sums over the same levels, in r²SCAN without spin, by our plane-wave PAW DFT code, each broadened by exp(−x²/s²) with s = 0.15 eV, and counting both spins.", "known_error": "It wasn't checked against measurements. A measured Sommerfeld coefficient is larger than the bare one, by the electrons' coupling to vibrations and spins.", "at_the_fermi_level_per_ev_and_atom": 0.41}, "run_times": ["r²SCAN ground state and Kubo–Greenwood sums in our DFT code (98 atoms): 159 s on 16 vCPUs (AMD EPYC)."]}